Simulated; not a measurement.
{"material": "amorphous SiO₂/largely crystalline HfO₂ with an oxide layer of 50% W and 50% Yb, at 10.9×10¹⁴ cations/cm²", "family": "thinner and thicker dipole layers between amorphous silica and largely crystalline hafnia", "design": {"dopant": "Yb", "codopant": "W", "share": 50, "cations": 12}, "added_cations_1e14_per_cm2": {"W": 5.44, "Yb": 5.44}, "method": "Learned potentials made this structure. NEP89 quenched the two films, and PET-MAD relaxed them, and then, with every mass set to 25 u, melted the middle of the stack at 5000 K, held it at 3200 K for 4.5 ps, cooled it to 1400 K in 9 ps and then to 100 K, and relaxed it. r²SCAN in VASP at 420 eV (PAW, Γ point, dipole correction) then relaxed it for up to 12 steps, towards 0.12 eV/Å. Atoms tagged 0 stayed where the potentials put them, and those tagged 2 moved as one body. A threshold shift is the vacuum step of a blank, which is the same stack with a layer of HfO₂, less this stack's. The learned potential is poor for open 4f shells, so it melted Lu in place of Yb, and only the DFT relaxation tells the two apart. There Yb is trivalent, with its 4f electrons held in the core, so their levels are left out of the gap. Our DFT code has no PAW file of Eu, Gd or Yb with 4f in the core, so VASP calculated these cells. The undoped ones are our DFT code's. The blank's layer has as many cations as this one. What HSE06 adds to the blank is taken from a blank with eight. No cell was tested for whether bonds still join the silica to the hafnia.", "check_against_measurements": "At this dose the method failed its check. With La, Al and Y, mean shifts from the blank were 0.37 V off, where predicting no shift gives 0.29, though the three came out in the measured order. From the stack with no layer, which wasn't the check's zero, they were 0.20 V off. The measured values were interpolated or scaled from other doses, and the other elements and quantities are unchecked at this one. No measured shift was compared for W. No measured shift was compared for Yb.", "limits": "There is no silicon channel, gate metal or fixed charge, and the layer was put at the interface by hand. The potentials have no explicit long-range electrostatics. PET-MAD's energies favour large dipoles more than r²SCAN's do, so it probably exaggerates differences between layers. The slab's free faces can set its gap. The melt's height is fixed by an assumed volume for each oxide, which the added thickness mostly repeats.", "note": "This is one small glass. Its step scatters from glass to glass by 0.6 to 1.2 V, depending on the layer, so only the mean of many is a prediction. A state's shares are of its weight inside VASP's PAW spheres, and another division would give other shares.", "zero_of_the_shifts": "The blank only adds HfO₂ to HfO₂, which should shift nothing, yet its vacuum step lies 0.41 ± 0.05 V from that of the stack with no layer, for an unknown cause. So the zero of these shifts is unsure by about that much, and those from the blank were mostly more negative than the measured ones. This layer's mean shift is negative from the blank and positive from the stack with no layer, so the calculation doesn't show which way it moves a threshold.", "threshold_shift_of_all_cells_V": {"mean": -0.281, "standard_error": 0.092, "cells": 128, "mean_from_the_stack_with_no_layer": 0.129}, "r2SCAN": {"vacuum_step_hafnia_less_silica_eV": -2.427, "slab_gap_eV": 2.055, "highest_filled_state_shares": {"Si": 0.01, "O": 0.94, "Hf": 0.01, "Yb": 0.04, "W": 0.01}, "lowest_empty_state_shares": {"Si": 0.0, "O": 0.19, "Hf": 0.06, "Yb": 0.01, "W": 0.75}, "threshold_shift_V": 0.604, "largest_force_left_eV_per_angstrom": 0.254, "dopants": {"W": {"effective_coordination_number": 5.28, "oxygen_bond_angstrom": 1.901, "share_of_its_oxygens_on_Si": 0.09, "share_of_its_oxygens_on_Hf": 0.66}, "Yb": {"effective_coordination_number": 5.6, "oxygen_bond_angstrom": 2.207, "share_of_its_oxygens_on_Si": 0.45, "share_of_its_oxygens_on_Hf": 0.45}}, "Si_O_Si_bridges": 40, "oxygens_on_one_Si": 16, "O_O_bonds": 0}, "structure_from_the_learned_potentials": {"cell_angstrom": [10.5, 10.5, 32.0], "elements": "Si Si Si O O O O O Si O O O O O O O O O Si O Si O O O Si O O O O O Si O Si O O Si Si O Si Si Si O O O Si O O O Si O O Si O Si Si O O O O O O O O Si O O O Si Si O Si Si Hf O O Hf Hf O Hf O O O O O O Hf O Hf O Hf Hf O O Hf Hf O O O O Hf O O Hf O O O O Hf Hf Hf O Hf O O O O O Hf O O O O O Hf O Hf Hf O Hf O O O Hf O Hf O O O O O Hf O O O Yb O O O W O O O O W W O O O O O W O Yb O O O O O O Yb O O O O O W W Yb O O Yb O Yb", "tags": "101000110010010110110100101010110101100011110110011011010001100101011000122122212221121222221212122211121121112211112121112121221111222221211121111111111111111111111111111111111111111", "positions_angstrom": [[5.58, 9.538, 10.981], [5.356, 6.507, 6.082], [5.577, 1.548, 9.374], [4.18, 5.397, 5.921], [1.628, 4.806, 5.849], [1.114, 8.47, 8.016], [8.499, 9.499, 14.433], [2.164, 1.333, 14.757], [8.049, 5.33, 6.294], [6.78, 2.412, 8.747], [7.778, 7.465, 13.18], [6.089, 2.103, 6.23], [2.906, 4.525, 8.145], [6.573, 7.113, 19.436], [0.042, 10.028, 6.217], [9.187, 5.148, 10.05], [3.551, 4.654, 10.535], [6.75, 5.894, 5.489], [2.778, 5.57, 9.392], [4.262, 9.995, 11.752], [1.043, 8.726, 6.424], [5.412, 8.164, 10.043], [2.514, 9.02, 5.865], [9.442, 9.755, 8.55], [0.839, 1.906, 9.644], [4.476, 9.098, 7.768], [10.363, 4.604, 15.201], [7.927, 3.803, 6.802], [0.466, 7.281, 17.0], [8.487, 1.21, 6.999], [0.157, 4.722, 10.641], [2.413, 2.091, 10.101], [0.017, 8.71, 9.174], [1.331, 5.762, 10.131], [3.513, 2.834, 6.208], [0.073, 8.594, 17.916], [6.812, 6.9, 14.405], [0.571, 7.324, 5.763], [4.574, 1.642, 6.581], [4.758, 7.742, 8.602], [8.068, 9.049, 12.918], [0.064, 1.026, 10.765], [6.11, 0.142, 9.904], [10.457, 6.69, 13.702], [0.358, 5.767, 6.202], [0.31, 3.388, 9.79], [0.874, 9.127, 10.474], [5.62, 6.753, 7.665], [9.351, 6.058, 8.728], [9.951, 1.317, 14.24], [4.174, 1.53, 16.82], [4.083, 9.208, 6.187], [4.962, 2.433, 10.556], [10.078, 5.148, 13.604], [9.804, 0.37, 7.421], [9.588, 7.462, 9.467], [4.896, 7.964, 5.463], [0.142, 5.61, 7.823], [4.504, 1.344, 8.186], [9.356, 9.467, 12.019], [3.782, 9.92, 17.965], [0.369, 1.413, 8.126], [4.37, 0.25, 5.764], [3.503, 3.042, 10.912], [9.456, 5.36, 5.467], [6.82, 3.655, 15.216], [3.315, 7.041, 8.768], [0.244, 10.135, 11.563], [0.822, 0.556, 14.255], [8.207, 6.273, 7.614], [3.06, 4.377, 6.522], [7.349, 2.369, 7.211], [9.819, 7.252, 21.216], [9.845, 5.117, 26.481], [6.349, 7.924, 26.536], [8.159, 10.174, 22.346], [1.099, 9.075, 26.105], [9.847, 10.367, 26.482], [8.096, 3.825, 26.11], [10.084, 8.922, 22.335], [1.097, 7.605, 24.715], [1.096, 5.081, 24.523], [2.846, 5.118, 26.477], [7.298, 0.351, 20.591], [6.212, 6.148, 22.897], [2.847, 1.242, 25.007], [6.161, 8.168, 15.215], [8.099, 9.074, 26.11], [6.344, 2.675, 26.537], [6.346, 1.238, 25.012], [1.097, 3.825, 26.105], [8.095, 2.354, 24.723], [2.613, 2.233, 19.042], [2.848, 6.491, 25.007], [7.949, 4.719, 22.396], [4.606, 10.331, 24.524], [3.194, 6.307, 22.919], [2.848, 7.928, 26.532], [4.602, 5.082, 24.525], [4.598, 3.825, 26.107], [1.36, 9.574, 18.135], [4.721, 2.917, 20.243], [1.02, 10.326, 22.4], [8.098, 7.604, 24.721], [0.814, 5.846, 20.873], [6.309, 2.816, 17.723], [8.096, 5.078, 24.527], [0.827, 4.514, 22.36], [5.345, 9.377, 16.496], [3.014, 2.144, 21.069], [4.6, 7.606, 24.719], [9.845, 1.239, 25.009], [9.691, 1.575, 19.529], [9.586, 3.663, 22.544], [4.613, 5.747, 20.769], [7.543, 3.537, 20.454], [8.096, 10.329, 24.527], [6.299, 2.106, 21.091], [6.346, 5.115, 26.484], [9.768, 0.88, 22.811], [1.174, 3.045, 20.951], [6.476, 1.039, 22.871], [1.096, 10.33, 24.523], [2.396, 0.241, 16.594], [9.85, 7.927, 26.533], [4.38, 9.862, 22.501], [4.601, 9.075, 26.107], [1.095, 2.354, 24.716], [7.409, 5.04, 19.105], [1.284, 10.4, 12.804], [2.683, 7.474, 19.333], [9.774, 6.172, 22.932], [6.348, 6.489, 25.01], [4.598, 2.356, 24.717], [9.846, 6.49, 25.008], [6.348, 10.365, 26.486], [2.848, 10.368, 26.475], [9.301, 9.255, 17.21], [2.845, 2.677, 26.531], [5.347, 1.868, 14.229], [2.865, 9.494, 19.664], [2.833, 0.999, 22.89], [9.848, 2.677, 26.534], [6.176, 9.047, 22.071], [1.132, 6.001, 18.677], [6.04, 3.725, 22.485], [6.666, 0.518, 16.128], [8.837, 2.638, 16.34], [6.554, 8.903, 20.054], [1.592, 0.434, 20.547], [0.287, 4.029, 18.529], [0.223, 4.516, 12.239], [4.374, 0.438, 20.824], [5.735, 2.187, 16.101], [8.553, 4.26, 15.7], [4.685, 8.398, 20.118], [7.976, 6.352, 15.476], [5.531, 5.15, 18.489], [2.673, 9.021, 21.947], [6.458, 9.588, 18.43], [4.425, 6.684, 18.95], [0.759, 9.873, 15.429], [8.959, 0.498, 15.938], [8.236, 8.578, 20.778], [6.759, 9.53, 12.122], [0.862, 1.539, 17.342], [5.707, 5.899, 13.868], [3.458, 2.894, 12.529], [3.215, 3.809, 22.365], [9.675, 7.784, 15.27], [8.467, 4.977, 17.477], [10.411, 7.836, 19.359], [3.844, 9.901, 15.302], [3.147, 5.356, 18.383], [8.552, 4.552, 13.726], [4.565, 5.193, 22.458], [0.631, 2.342, 18.986], [3.772, 0.715, 13.367], [4.765, 7.562, 17.471], [4.448, 3.755, 15.921], [4.158, 3.463, 18.138], [8.383, 5.871, 20.736], [4.898, 4.016, 13.903]]}, "structure_after_r2SCAN": {"cell_angstrom": [10.5, 10.5, 32.0], "elements": "Si Si Si O O O O O Si O O O O O O O O O Si O Si O O O Si O O O O O Si O Si O O Si Si O Si Si Si O O O Si O O O Si O O Si O Si Si O O O O O O O O Si O O O Si Si O Si Si Hf O O Hf Hf O Hf O O O O O O Hf O Hf O Hf Hf O O Hf Hf O O O O Hf O O Hf O O O O Hf Hf Hf O Hf O O O O O Hf O O O O O Hf O Hf Hf O Hf O O O Hf O Hf O O O O O Hf O O O Yb O O O W O O O O W W O O O O O W O Yb O O O O O O Yb O O O O O W W Yb O O Yb O Yb", "tags": "101000110010010110110100101010110101100011110110011011010001100101011000122122212221121222221212122211121121112211112121112121221111222221211121111111111111111111111111111111111111111", "positions_angstrom": [[5.471, 9.554, 10.932], [5.356, 6.507, 6.082], [5.57, 1.562, 9.371], [4.18, 5.397, 5.921], [1.628, 4.806, 5.849], [1.114, 8.47, 8.016], [8.32, 9.448, 14.332], [1.935, 1.304, 14.78], [8.049, 5.33, 6.294], [6.78, 2.412, 8.747], [7.633, 7.451, 13.024], [6.089, 2.103, 6.23], [2.906, 4.525, 8.145], [6.095, 6.696, 19.128], [0.042, 10.028, 6.217], [9.192, 5.127, 10.041], [3.481, 4.604, 10.544], [6.75, 5.894, 5.489], [2.766, 5.571, 9.389], [4.121, 10.01, 11.649], [1.043, 8.726, 6.424], [5.384, 8.159, 10.047], [2.514, 9.02, 5.865], [9.442, 9.755, 8.55], [0.819, 1.918, 9.612], [4.476, 9.098, 7.768], [10.134, 4.471, 15.09], [7.927, 3.803, 6.802], [0.129, 7.072, 16.748], [8.487, 1.21, 6.999], [0.174, 4.711, 10.597], [2.398, 1.998, 10.056], [0.017, 8.71, 9.174], [1.328, 5.8, 10.148], [3.513, 2.834, 6.208], [-0.301, 8.331, 17.717], [6.58, 6.843, 14.17], [0.571, 7.324, 5.763], [4.574, 1.642, 6.581], [4.758, 7.742, 8.602], [7.924, 9.054, 12.812], [-0.05, 1.108, 10.725], [6.07, 0.143, 9.886], [10.274, 6.536, 13.53], [0.358, 5.767, 6.202], [0.415, 3.441, 9.676], [0.828, 9.189, 10.475], [5.62, 6.753, 7.665], [9.351, 6.058, 8.728], [9.737, 1.271, 14.152], [4.115, 1.242, 16.678], [4.083, 9.208, 6.187], [4.937, 2.446, 10.552], [9.934, 4.986, 13.464], [9.804, 0.37, 7.421], [9.598, 7.456, 9.479], [4.896, 7.964, 5.463], [0.142, 5.61, 7.823], [4.504, 1.344, 8.186], [9.234, 9.503, 11.948], [3.416, 9.628, 17.759], [0.369, 1.413, 8.126], [4.37, 0.25, 5.764], [3.442, 2.984, 10.862], [9.456, 5.36, 5.467], [6.475, 3.716, 15.059], [3.315, 7.041, 8.768], [0.114, 10.205, 11.499], [0.617, 0.54, 14.184], [8.207, 6.273, 7.614], [3.06, 4.377, 6.522], [7.349, 2.369, 7.211], [9.312, 6.766, 20.876], [9.328, 4.612, 26.144], [5.831, 7.419, 26.199], [7.702, 9.677, 22.041], [0.581, 8.57, 25.768], [9.33, 9.862, 26.145], [7.578, 3.32, 25.773], [9.627, 8.445, 21.998], [0.58, 7.1, 24.378], [0.578, 4.576, 24.186], [2.328, 4.612, 26.14], [6.84, -0.101, 20.33], [5.704, 5.662, 22.569], [2.33, 0.737, 24.67], [5.893, 8.075, 15.005], [7.581, 8.569, 25.773], [5.826, 2.17, 26.2], [5.828, 0.733, 24.675], [0.579, 3.32, 25.768], [7.577, 1.849, 24.386], [2.124, 1.683, 18.589], [2.33, 5.986, 24.67], [7.478, 4.221, 22.027], [4.088, 9.826, 24.187], [2.625, 5.789, 22.608], [2.33, 7.422, 26.195], [4.085, 4.577, 24.188], [4.08, 3.32, 25.77], [0.976, 9.326, 17.916], [4.202, 2.48, 19.912], [0.55, 9.834, 22.09], [7.58, 7.099, 24.384], [0.312, 5.397, 20.512], [6.138, 2.742, 17.603], [7.578, 4.573, 24.19], [0.368, 4.095, 22.004], [5.014, 9.23, 16.283], [2.502, 1.684, 20.713], [4.082, 7.101, 24.382], [9.327, 0.734, 24.673], [9.111, 1.268, 19.183], [9.148, 3.221, 22.2], [4.072, 5.342, 20.453], [7.052, 3.037, 20.238], [7.579, 9.824, 24.19], [5.761, 1.626, 20.796], [5.829, 4.61, 26.147], [9.278, 0.39, 22.508], [0.716, 2.638, 20.546], [5.904, 0.55, 22.57], [0.578, 9.826, 24.186], [2.092, 0.074, 16.486], [9.332, 7.422, 26.196], [3.94, 9.435, 22.182], [4.083, 8.57, 25.771], [0.577, 1.849, 24.379], [6.906, 4.472, 18.744], [1.172, 10.481, 12.729], [2.209, 7.132, 18.997], [9.282, 5.708, 22.599], [5.831, 5.984, 24.674], [4.08, 1.851, 24.38], [9.329, 5.985, 24.672], [5.83, 9.86, 26.149], [2.331, 9.863, 26.138], [8.963, 9.034, 17.007], [2.327, 2.172, 26.194], [5.217, 1.749, 14.091], [2.421, 9.114, 19.382], [2.332, 0.565, 22.568], [9.33, 2.172, 26.197], [5.702, 8.58, 21.786], [0.666, 5.661, 18.319], [5.489, 3.245, 22.164], [6.432, 0.334, 16.005], [8.375, 2.511, 16.086], [6.096, 8.456, 19.764], [1.102, 0.032, 20.283], [-0.164, 3.666, 18.211], [0.203, 4.352, 12.174], [3.918, 0.049, 20.537], [5.624, 2.05, 15.921], [8.273, 4.192, 15.477], [4.213, 8.026, 19.82], [7.724, 6.232, 15.226], [5.036, 4.811, 18.18], [2.222, 8.609, 21.636], [6.066, 9.195, 18.152], [3.969, 6.353, 18.595], [0.543, 9.742, 15.228], [8.768, 0.39, 15.863], [7.76, 8.101, 20.536], [6.596, 9.574, 12.113], [0.223, 1.169, 17.002], [5.482, 5.854, 13.59], [3.303, 2.785, 12.472], [2.673, 3.331, 22.003], [9.441, 7.687, 15.018], [8.129, 4.861, 17.287], [10.006, 7.518, 19.124], [3.499, 9.765, 15.126], [2.669, 5.017, 18.007], [8.393, 4.389, 13.513], [4.059, 4.712, 22.12], [0.109, 1.968, 18.673], [3.516, 0.631, 13.273], [4.313, 7.277, 17.139], [4.156, 3.493, 15.765], [3.702, 3.122, 17.849], [7.885, 5.371, 20.39], [4.673, 3.969, 13.788]]}, "run_times": ["melt and quench of 2 cells with the learned potential PET-MAD, 64 runs (183 atoms): 2,363 to 5,221 s each on 4 vCPUs (AMD EPYC, Intel Xeon).", "r²SCAN relaxation in VASP, 128 runs (183 atoms): 1,918 to 6,652 s each on 16 vCPUs (AMD EPYC, Intel Xeon).", "HSE06 single point in VASP, 4 runs (183 atoms): 1,917 to 3,871 s each on 16 vCPUs (AMD EPYC)."]}